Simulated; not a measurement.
{"material": "amorphous Ga₀.₅Zr₀.₅O₁.₅N₀.₁₇ on GaN", "family": "amorphous insulators on GaN and silicon carbide", "design": {"channel": "GaN", "host": "Zr", "guest": "Ga", "share": 0.5, "nitrogen": 0.1}, "what": "one cell of amorphous Ga₀.₅Zr₀.₅O₁.₅N₀.₁₇", "formula": "Ga21Zr21N7O63", "method": "Quenched from the melt with the learned potential PET-MAD, which also gave the vibrations, and relaxed with its cell in r²SCAN (our DFT code). The gap with vibrations is from one snapshot, so its difference from the gap at rest is noisy. A gap is at Γ. It passes over one filled level for every 20 anions, and up to as many empty ones that are spread over fewer than ten atoms. The optical permittivity is from r²SCAN in VASP.", "check_against_measurements": {"summary": "Barriers for holes were compared with 18 photoemission values from three groups, mostly of simple oxides on GaN. A change of insulator within one group's values was 0.63 eV off, against 1.03 eV for predicting no change, but among the metal oxides alone it was hardly better than predicting no change. Barriers for electrons failed the same check (1.6 eV off, no better than no change), and oxynitrides, the interface's own dipole and the other properties are unchecked.", "properties": {"barrier for holes": {"bar": "missed, with an error in a change of 0.63 eV, where 0.5 was allowed and predicting no change gives 1.03", "least_change_taken_as_resolved": "0.65 eV"}}, "failed": {"barrier for electrons": "an error in a change of 1.63 eV, against a bar of 0.50 and 1.60 for predicting no change"}}, "known_limit": "Against 12 measured cases on GaN and SiC, ten of this method's conduction edges were within about 0.8 eV, as often high as low. MgO's was about 3 eV too low, and that of an oxide of Al and Ti 1.5 eV too high. So a change in the barrier for electrons between insulators was no better than predicting none.", "caveats": ["By our own rule, a cell is partly crystallised if its cations' strongest Bragg peak is over half a perfect crystal's. Glassy ones have 0.15 to 0.4 of it, and some lie between.", "The hybrid's gaps of these glasses can miss those of real films by about 2 eV either way. Silica's is 9.9 eV against a measured 8.9 (Afanas'ev and Stesmans, 2000), and MgO's barriers on GaN are 2.3 eV for holes and 0.1 for electrons, against a measured 1.2 and 2.8 (Supardan and colleagues, 2019)."], "quench_ps": 14.4, "partly_crystallised": false, "density_g_cm3": 5.233, "optical_permittivity_zz": 4.323, "gap_ev": {"r2scan": 3.88, "hse06": 4.876, "dielectric_dependent_pbe0": 5.45, "dielectric_dependent_pbe0_with_vibrations": 5.134}, "cations": {"Ga": {"anions_around": 4.238, "median_bond_angstrom": 1.877}, "Zr": {"anions_around": 6.333, "median_bond_angstrom": 2.151}}, "largest_force_left_ev_angstrom": 0.052, "structure_from_learned_potential": {"lattice_angstrom": [[11.243, 0.0, 0.0], [0.0, 11.243, 0.0], [0.0, 0.0, 11.243]], "sites_fractional": [["O", 0.1337, 0.4106, 0.4995], ["Ga", 0.3606, 0.6625, 0.8852], ["Ga", 0.6904, 0.8507, 0.7516], ["Ga", 0.3397, 0.1962, 0.3531], ["Zr", 0.9386, 0.5343, 0.1389], ["O", 0.946, 0.0115, 0.4668], ["O", 0.8639, 0.762, 0.4261], ["O", 0.3787, 0.401, 0.6773], ["Zr", 0.7346, 0.3328, 0.5417], ["N", 0.206, 0.993, 0.9299], ["O", 0.1044, 0.5701, 0.0348], ["Zr", 0.513, 0.4552, 0.7783], ["Ga", 0.5347, 0.06, 0.7113], ["O", 0.7355, 0.6966, 0.7641], ["O", 0.451, 0.6512, 0.7489], ["O", 0.3694, 0.6138, 0.1899], ["O", 0.657, 0.7667, 0.0224], ["O", 0.2003, 0.7777, 0.1452], ["O", 0.1286, 0.7825, 0.4091], ["Ga", 0.9772, 0.8599, 0.1181], ["Zr", 0.1631, 0.7219, 0.5828], ["Zr", 0.223, 0.4045, 0.9797], ["Ga", 0.8047, 0.1009, 0.8491], ["Ga", 0.4564, 0.0484, 0.1455], ["O", 0.9349, 0.0634, 0.7565], ["O", 0.0457, 0.7892, 0.7133], ["Zr", 0.0404, 0.4544, 0.6589], ["O", 0.9741, 0.7157, 0.1975], ["O", 0.126, 0.0445, 0.6396], ["Ga", 0.2559, 0.8481, 0.0037], ["O", 0.0805, 0.4248, 0.8623], ["Zr", 0.6989, 0.945, 0.0499], ["O", 0.9079, 0.3541, 0.5721], ["O", 0.6915, 0.959, 0.3939], ["O", 0.7882, 0.1536, 0.5689], ["O", 0.8246, 0.0716, 0.0154], ["Zr", 0.8421, 0.6775, 0.6002], ["N", 0.9997, 0.8423, 0.95], ["Zr", 0.6834, 0.5357, 0.3452], ["O", 0.8559, 0.5533, 0.2983], ["Zr", 0.3022, 0.4555, 0.5346], ["O", 0.8803, 0.6215, 0.981], ["Ga", 0.992, 0.67, 0.3604], ["Zr", 0.6217, 0.4193, 0.0538], ["O", 0.3798, 0.1048, 0.7447], ["O", 0.4909, 0.535, 0.388], ["O", 0.5343, 0.8959, 0.7469], ["N", 0.6725, 0.3502, 0.3705], ["Zr", 0.8569, 0.2407, 0.0959], ["Ga", 0.5829, 0.1886, 0.952], ["O", 0.5637, 0.9192, 0.1821], ["O", 0.8009, 0.4245, 0.0849], ["O", 0.298, 0.2098, 0.5105], ["O", 0.8167, 0.8894, 0.1757], ["O", 0.6073, 0.5649, 0.1637], ["Ga", 0.9771, 0.0809, 0.3194], ["Zr", 0.0617, 0.9442, 0.8071], ["O", 0.2414, 0.429, 0.1552], ["O", 0.2127, 0.7305, 0.8834], ["O", 0.3166, 0.3755, 0.3631], ["O", 0.2722, 0.2299, 0.976], ["O", 0.3029, 0.9889, 0.1508], ["N", 0.4836, 0.1287, 0.2939], ["O", 0.6319, 0.7275, 0.3102], ["Zr", 0.2922, 0.0534, 0.5868], ["O", 0.4083, 0.7714, 0.0028], ["O", 0.1869, 0.5631, 0.6696], ["Ga", 0.4402, 0.7903, 0.6612], ["Zr", 0.5086, 0.9508, 0.3934], ["Ga", 0.0022, 0.276, 0.8593], ["N", 0.6662, 0.2327, 0.0948], ["O", 0.8561, 0.1558, 0.2466], ["O", 0.6274, 0.3852, 0.6686], ["O", 0.308, 0.6357, 0.4965], ["O", 0.935, 0.5806, 0.7378], ["O", 0.0667, 0.2687, 0.7077], ["Ga", 0.2015, 0.6105, 0.1668], ["Zr", 0.0303, 0.671, 0.8825], ["Ga", 0.7624, 0.8262, 0.3172], ["Zr", 0.5198, 0.7287, 0.152], ["O", 0.0427, 0.2117, 0.4078], ["O", 0.5108, 0.7946, 0.5143], ["O", 0.2895, 0.8516, 0.6358], ["O", 0.7416, 0.5527, 0.5216], ["N", 0.4891, 0.0575, 0.9836], ["O", 0.1023, 0.5516, 0.2904], ["O", 0.0357, 0.2014, 0.0048], ["O", 0.4913, 0.3597, 0.1733], ["O", 0.8427, 0.2643, 0.8822], ["O", 0.7442, 0.9366, 0.8727], ["Ga", 0.5994, 0.2502, 0.2557], ["Ga", 0.3423, 0.0915, 0.9036], ["Ga", 0.732, 0.6553, 0.9241], ["Zr", 0.9844, 0.1691, 0.579], ["O", 0.6229, 0.5367, 0.9119], ["O", 0.6466, 0.1413, 0.7972], ["O", 0.524, 0.3344, 0.9108], ["O", 0.2132, 0.2028, 0.2412], ["N", 0.0659, 0.9844, 0.2089], ["O", 0.5014, 0.0412, 0.5509], ["Ga", 0.7925, 0.9949, 0.5169], ["Ga", 0.3994, 0.4644, 0.2502], ["O", 0.3546, 0.5033, 0.9191], ["O", 0.9992, 0.361, 0.182], ["Ga", 0.4395, 0.6874, 0.4125], ["Zr", 0.1619, 0.1077, 0.0927], ["Zr", 0.2155, 0.889, 0.291], ["Zr", 0.1236, 0.3582, 0.3137], ["O", 0.4038, 0.81, 0.3038], ["O", 0.7783, 0.8661, 0.616], ["O", 0.0044, 0.619, 0.5275], ["O", 0.3102, 0.9927, 0.4099]]}, "structure_after_r2scan": {"lattice_angstrom": [[11.427, 0.017, -0.148], [0.017, 11.279, 0.069], [-0.148, 0.069, 11.046]], "sites_fractional": [["O", 0.133, 0.4059, 0.5], ["Ga", 0.356, 0.6587, 0.8843], ["Ga", 0.6905, 0.8488, 0.7493], ["Ga", 0.3448, 0.2025, 0.3499], ["Zr", 0.9374, 0.5345, 0.14], ["O", 0.9436, 0.0127, 0.4689], ["O", 0.8689, 0.7652, 0.4263], ["O", 0.3816, 0.3969, 0.6784], ["Zr", 0.7362, 0.3332, 0.5458], ["N", 0.2057, 0.9928, 0.9277], ["O", 0.1005, 0.5706, 0.0332], ["Zr", 0.5159, 0.4587, 0.7759], ["Ga", 0.5326, 0.0561, 0.7169], ["O", 0.7374, 0.6955, 0.7628], ["O", 0.4469, 0.6482, 0.7486], ["O", 0.3672, 0.613, 0.1907], ["O", 0.6558, 0.7681, 0.0219], ["O", 0.201, 0.7753, 0.1429], ["O", 0.1299, 0.7814, 0.4094], ["Ga", 0.9759, 0.8619, 0.117], ["Zr", 0.1647, 0.7198, 0.5849], ["Zr", 0.2229, 0.4041, 0.9784], ["Ga", 0.8036, 0.1019, 0.846], ["Ga", 0.4555, 0.0485, 0.1456], ["O", 0.9341, 0.0656, 0.7563], ["O", 0.0443, 0.7906, 0.708], ["Zr", 0.0403, 0.4539, 0.6583], ["O", 0.9751, 0.7166, 0.1955], ["O", 0.1269, 0.0458, 0.6383], ["Ga", 0.2548, 0.8458, 0.9994], ["O", 0.079, 0.4212, 0.8614], ["Zr", 0.6962, 0.9457, 0.0486], ["O", 0.9091, 0.3537, 0.5699], ["O", 0.69, 0.9594, 0.394], ["O", 0.789, 0.1557, 0.5689], ["O", 0.8165, 0.0753, 0.0153], ["Zr", 0.847, 0.6819, 0.601], ["N", 0.9995, 0.8445, 0.9472], ["Zr", 0.6865, 0.5399, 0.347], ["O", 0.8561, 0.5561, 0.2982], ["Zr", 0.2978, 0.4551, 0.5384], ["O", 0.8783, 0.6231, 0.9811], ["Ga", 0.9929, 0.6706, 0.3604], ["Zr", 0.6196, 0.421, 0.0569], ["O", 0.3794, 0.1011, 0.7433], ["O", 0.4975, 0.5386, 0.3894], ["O", 0.5354, 0.8918, 0.7511], ["N", 0.6734, 0.3538, 0.3714], ["Zr", 0.8547, 0.2427, 0.0958], ["Ga", 0.5822, 0.19, 0.9522], ["O", 0.563, 0.9201, 0.1802], ["O", 0.7968, 0.426, 0.0882], ["O", 0.2988, 0.2044, 0.5069], ["O", 0.8174, 0.8922, 0.1753], ["O", 0.6019, 0.5666, 0.1635], ["Ga", 0.9805, 0.0771, 0.3184], ["Zr", 0.0611, 0.9454, 0.8011], ["O", 0.238, 0.4287, 0.1559], ["O", 0.2102, 0.7278, 0.8798], ["O", 0.3201, 0.379, 0.366], ["O", 0.2683, 0.2296, 0.9744], ["O", 0.3042, 0.9896, 0.1528], ["N", 0.4835, 0.1289, 0.296], ["O", 0.6374, 0.7282, 0.31], ["Zr", 0.2906, 0.05, 0.5857], ["O", 0.4065, 0.7711, 0.9997], ["O", 0.1888, 0.5583, 0.67], ["Ga", 0.4394, 0.79, 0.6634], ["Zr", 0.5093, 0.95, 0.396], ["Ga", 0.0013, 0.2733, 0.8595], ["N", 0.6646, 0.2339, 0.0977], ["O", 0.8599, 0.1556, 0.2471], ["O", 0.6301, 0.3937, 0.6682], ["O", 0.3076, 0.6338, 0.4956], ["O", 0.9397, 0.5822, 0.7385], ["O", 0.0678, 0.2667, 0.7085], ["Ga", 0.2008, 0.6076, 0.1671], ["Zr", 0.027, 0.6737, 0.8846], ["Ga", 0.7625, 0.8289, 0.318], ["Zr", 0.518, 0.73, 0.1514], ["O", 0.0466, 0.2083, 0.4058], ["O", 0.5102, 0.7918, 0.517], ["O", 0.2895, 0.8485, 0.6389], ["O", 0.7473, 0.5569, 0.5229], ["N", 0.4857, 0.0623, 0.9822], ["O", 0.1002, 0.55, 0.2895], ["O", 0.0323, 0.1965, 0.0079], ["O", 0.4895, 0.3601, 0.175], ["O", 0.844, 0.2649, 0.8786], ["O", 0.7435, 0.938, 0.8703], ["Ga", 0.5984, 0.2503, 0.2584], ["Ga", 0.3386, 0.0929, 0.9029], ["Ga", 0.7299, 0.6559, 0.926], ["Zr", 0.9848, 0.1709, 0.5767], ["O", 0.6207, 0.5402, 0.9139], ["O", 0.6444, 0.1427, 0.7972], ["O", 0.526, 0.337, 0.9097], ["O", 0.2146, 0.2038, 0.24], ["N", 0.0685, 0.9828, 0.2089], ["O", 0.5021, 0.0376, 0.5532], ["Ga", 0.7927, 0.9985, 0.5172], ["Ga", 0.4053, 0.4668, 0.2545], ["O", 0.3533, 0.5015, 0.9224], ["O", 0.9979, 0.3608, 0.181], ["Ga", 0.4371, 0.6853, 0.4143], ["Zr", 0.1628, 0.1055, 0.0922], ["Zr", 0.2196, 0.8847, 0.29], ["Zr", 0.1246, 0.3565, 0.3121], ["O", 0.4081, 0.8078, 0.3008], ["O", 0.7798, 0.8679, 0.6162], ["O", 0.0067, 0.617, 0.5278], ["O", 0.3138, 0.9828, 0.4125]]}, "run_times": ["r²SCAN and HSE06 on the channel's crystal in our DFT code (4 atoms): 11 s on 16 vCPUs (Intel Xeon).", "melt, quench and vibrations of the glass with PET-MAD, 6 runs (112 atoms): 2,279 to 2,436 s each on 4 vCPUs (AMD EPYC).", "r²SCAN relaxation of the glass in our DFT code, 6 runs (112 atoms): 218 to 1,374 s each on 16 vCPUs (AMD EPYC, Intel Xeon).", "levels of the glass in our DFT code, once with HSE06 and twice with dielectric-dependent PBE0, 6 runs (112 atoms): 276 to 1,089 s each on 16 vCPUs (AMD EPYC, Intel Xeon).", "melt and quench of the insulator on the channel with PET-MAD, 10 runs (294 atoms): 595 to 1,706 s each on 16 vCPUs (AMD EPYC, Intel Xeon).", "r²SCAN relaxation of the stack in our DFT code, 10 runs (384 atoms): 383 to 721 s each on 16 vCPUs (AMD EPYC, Intel Xeon)."]}